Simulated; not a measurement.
{"formula": "Sr2LaNbO6", "space_group": "P2_1/c", "property": "band gap under pressure", "method": {"name": "r²SCAN, from cells of slightly less and more volume with the shape and atoms relaxed, at 0 K", "program": "dft", "known_error": "In our tests of r²SCAN on nine mostly stiff crystals without moments, the gap's dE/d ln V was on average 1.0 eV from the measured one and its dE/dP 7 meV per GPa, though a soft crystal's error per GPa can be many times that."}, "notes": ["The remaining notes are on the crystal's structure and ground state.", "In a wide-gap oxide of Ti, V, Nb, Ta, Mo or W, the gap in r²SCAN is typically 0 to 15% below the measured edge of absorption, by our tests."], "caution": "The crystal's structure or ground state is in some doubt; see the notes after the results.", "values": {"gap_slope_with_pressure_meV_per_GPa": 12.6, "gap_slope_with_log_volume_eV": -1.67, "least_direct_gap_slope_with_log_volume_eV": -2.28, "hydrostatic_bulk_modulus_GPa": 132}, "structure": {"cell": {"a": 5.887, "b": 6.072, "c": 10.249, "beta": 124.71}, "sites": [["Sr", "4e", 0.2609, 0.0475, 0.7475], ["La", "2a", 0, 0, 0], ["Nb", "2d", 0.5, 0, 0.5], ["O", "4e", 0.1738, 0.042, 0.2749], ["O", "4e", 0.2743, 0.6825, 0.0484], ["O", "4e", 0.3832, 0.2281, 0.0606]], "relaxed_in": "r²SCAN", "starting_structure": "a calculated one from the Alexandria database"}, "ground_state": {"method": "r²SCAN", "program": "dft", "energy_above_hull_meV_per_atom": 16, "band_gap_eV": 3.73, "magnetic_order": "none"}, "notes_on_the_results": {"notes": ["With 2% less and more volume (steps of 0.02 in ln V), and the shape and atoms relaxed, the pressure changes by +2.76 and −2.53 GPa, which is a bulk modulus of 132 GPa. Each 1% of volume changes a by 0.33%, b by 0.29% and c by 0.34%, and the angles too.", "The r²SCAN gap changes by +33 meV when squeezed and by −34 meV when stretched, so dE/d ln V is −1.67 eV and dE/dP is 12.6 meV per GPa.", "The least direct gap changes by +44 meV when squeezed and by −47 meV when stretched, so its dE/d ln V is −2.28 eV and its dE/dP is 17.3 meV per GPa.", "The remaining notes are on the crystal's structure and ground state.", "Learned potentials relaxed some other structures of this formula and put them higher, and DFT didn't calculate them, so one may still be lower."]}, "run_times": {"this_property": ["r²SCAN relaxation in a fixed cell, 7 runs (20 atoms, 140 k-points): from 11 s (1 step) to 27 s (4 steps) on 16 vCPUs, summing to 1.9 min.", "r²SCAN single point with band energies, 3 runs (20 atoms, 36 k-points): from 8 s (bands at 60 k-points) to 10 s (bands at 82 k-points) on 16 vCPUs, summing to 26 s.", "Together these used 37 vCPU-minutes."]}}